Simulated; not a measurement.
{"formula": "C10H10N4O", "space_group": "Cc", "property": "effective masses", "method": {"name": "r²SCAN+rVV10 without spin–orbit coupling or phonons, as the bare bands' conductivity masses, averaged over each edge's carriers at 300 K", "program": "The DFT code and BoltzTraP2 26.3.1"}, "notes": ["A carrier's mass is the harmonic mean over directions.", "The distance to the next band is the least at one k-point, among the states within 0.1 eV of the edge.", "A density-of-states mass gives the effective density of states at 300 K, and can lie under the conductivity mass where a band isn't parabolic.", "Values are capped at 50 mₑ. A heavier mass is only rough, and the interpolation's noise can make it far too light.", "Coordinates of k are in the reciprocal axes of the conventional cell.", "The remaining notes are on the crystal's structure and ground state.", "In a crystal of molecules, the gap in r²SCAN+rVV10 was typically 35 to 45% narrower than by G₀W₀ in our tests."], "values": {"electron_mass_mₑ": 35, "electron_masses_by_direction_mₑ": {"at 2° from [101]": 15, "at 21° from a": "over 50", "along b": "over 50"}, "electron_density_of_states_mass_mₑ": 15, "effective_density_of_conduction_states_at_300_K_per_cm3": 1.5e+21, "conduction_bottom_at": "zone-boundary point k = (0.5, 0.5, −0.5)", "distance_to_the_next_conduction_band_eV": 0.0, "hole_mass_mₑ": 4.4, "hole_masses_by_direction_mₑ": {"at 2° from [10−1]": 1.5, "at 22° from the normal to the bc plane": 47, "along b": "over 50"}, "hole_density_of_states_mass_mₑ": 9.0, "effective_density_of_valence_states_at_300_K_per_cm3": 6.8e+20, "valence_top_at": "zone-boundary point k = (0.5, 0.5, −0.5)", "distance_to_the_next_valence_band_eV": 0.17}, "structure": {"cell": {"a": 4.47, "b": 22.922, "c": 9.219, "beta": 98.49}, "sites": [["C", "4a", 0, 0.0143, 0], ["C", "4a", 0.0055, 0.0911, 0.1785], ["C", "4a", 0.1099, 0.0374, 0.1371], ["C", "4a", 0.1042, 0.3798, 0.9845], ["C", "4a", 0.1761, 0.4016, 0.4468], ["C", "4a", 0.2295, 0.3167, 0.1729], ["C", "4a", 0.2831, 0.3292, 0.0258], ["C", "4a", 0.2846, 0.4553, 0.4051], ["C", "4a", 0.2894, 0.3785, 0.5835], ["C", "4a", 0.4374, 0.1307, 0.845], ["H", "4a", 0.0839, 0.0275, 0.4689], ["H", "4a", 0.0906, 0.1103, 0.2839], ["H", "4a", 0.0865, 0.4035, 0.8822], ["H", "4a", 0.2036, 0.4728, 0.2971], ["H", "4a", 0.2731, 0.2652, 0.3606], ["H", "4a", 0.2096, 0.3365, 0.6159], ["H", "4a", 0.2307, 0.1049, 0.8217], ["H", "4a", 0.2775, 0.0132, 0.2104], ["H", "4a", 0.3812, 0.1719, 0.8937], ["H", "4a", 0.4885, 0.2474, 0.2184], ["O", "4a", 0.1098, 0.2414, 0.5059], ["N", "4a", 0.0315, 0.3573, 0.2036], ["N", "4a", 0.3479, 0.2747, 0.2617], ["N", "4a", 0.4571, 0.3013, 0.9436], ["N", "4a", 0.4591, 0.103, 0.5894]], "relaxed_in": "r²SCAN+rVV10", "starting_structure": "a measured one from the Crystallography Open Database"}, "ground_state": {"method": "r²SCAN+rVV10", "program": "dft", "energy_above_hull_meV_per_atom": 303, "magnetic_order": "none"}, "notes_on_the_results": {"notes": ["Electrons, whose edge lies at the zone-boundary point k = (0.5, 0.5, −0.5): 14.8 mₑ at 2° from [101], 57 at 21° from a and 980 along b, with a harmonic mean of 34.8. Their density-of-states mass, with all bands and valleys, is 15.2 mₑ. At the edge's own wavevector, the next band lies 0.09 eV higher. Among the states within 0.1 eV of the edge, that vertical distance falls to zero.", "Holes, whose edge lies at the zone-boundary point k = (0.5, 0.5, −0.5): 1.52 mₑ at 2° from [10−1], 46.8 at 22° from the normal to the bc plane and over 7100 along b, with a harmonic mean of 4.41. Their density-of-states mass, with all bands and valleys, is 8.98 mₑ. At the edge's own wavevector, the next band lies 0.31 eV lower. Among the states within 0.1 eV of the edge, that vertical distance falls to about 0.17 eV.", "The remaining notes are on the crystal's structure and ground state.", "Its volume ends 5% smaller than in the measured structure from which it began. The calculation leaves out thermal and zero-point expansion."], "on_the_method": {"known_error": "We have no test on crystals of molecules or on bands as narrow as its electrons' and holes', whose masses depend strongly on the functional, and whose real carriers often hop as small polarons."}}, "run_times": {"this_property": ["r²SCAN+rVV10 single point with band energies, 6 runs (50 atoms, 20 k-points): from 15 s (bands at 1 k-point) to 62 s (bands at 320 k-points) on 16 vCPUs, summing to 4.0 min.", "BoltzTraP2, band interpolation and Boltzmann transport (50 atoms, 6 bands, 563 irreducible k-points): 6 s on 4 vCPUs (AMD EPYC).", "Together these used 65 vCPU-minutes."]}}